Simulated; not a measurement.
{"formula": "CuTh2(PO4)3", "space_group": "C2/c", "property": "spin–orbit splittings at the band edges", "method": {"name": "r²SCAN with spin–orbit coupling", "program": "dft", "known_error": "In our tests on 11 semiconductors with no atom heavier than tellurium, r²SCAN's split-off energies were typically 5% under the measured ones (in Carrier and Wei, arXiv:cond-mat/0403409), while its gaps are usually too narrow, and its spin splittings have had only one test against measurement (Sakano et al., arXiv:1205.3005)."}, "notes": ["The bands, and so the gap, were made self-consistent with spin–orbit coupling, with no atom moved.", "The crystal has an inversion, which with time reversal keeps every level twofold, so no band's spins are split.", "Coordinates of k are in the reciprocal axes of the conventional cell.", "The remaining notes are on the crystal's structure and ground state.", "r²SCAN puts Cu's and Ag's filled d levels too high, so such a compound's gap is typically 0.8 to 1.5 eV too narrow, and can close."], "values": {"r²SCAN_gap_without_the_coupling_eV": 3.36, "r²SCAN_gap_with_the_coupling_eV": 3.37, "valence_top_at": "zone-boundary point k = (1, 0, 0)", "conduction_bottom_at": "Γ", "valence_spin_splitting_meV": 0, "valence_spin_splitting_coefficient_α_eV_Å": 0, "conduction_spin_splitting_meV": 0, "conduction_spin_splitting_coefficient_α_eV_Å": 0}, "structure": {"cell": {"a": 22.249, "b": 6.758, "c": 7.059, "beta": 109.77}, "sites": [["Cu", "4a", 0, 0, 0], ["Th", "8f", 0.1398, 0.3535, 0.1239], ["P", "4e", 0, 0.3571, 0.25], ["P", "8f", 0.1813, 0.182, 0.6685], ["O", "8f", 0.0351, 0.2219, 0.1424], ["O", "8f", 0.0523, 0.4837, 0.3923], ["O", "8f", 0.1451, 0.0128, 0.1123], ["O", "8f", 0.1522, 0.3144, 0.7971], ["O", "8f", 0.1718, 0.3123, 0.4807], ["O", "8f", 0.2484, 0.3544, 0.2168]], "relaxed_in": "r²SCAN", "starting_structure": "a measured one from the Crystallography Open Database"}, "ground_state": {"method": "r²SCAN", "program": "dft", "energy_above_hull_meV_per_atom": 0, "magnetic_order": "none"}, "notes_on_the_results": {"notes": ["Without the coupling, neither edge is a threefold level that lies clear of the other bands, so no split-off energy is given."]}, "run_times": {"this_property": ["r²SCAN+SOC single point with band energies (36 atoms, 20 k-points, with a search for the band edges over many further k-points): 45 s on 16 vCPUs (AMD EPYC)."]}}